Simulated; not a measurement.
{"step": "MoCp(CO)2(NO)* → MoCp(CO)2* + NO*", "covered_by": "CO*, 11 in the cell, or 6.6 a nm²", "abbreviations": {"Cp": "cyclopentadienyl, C5H5"}, "face": "Mo(321)", "about": "Part of a network of reactions for the thermal atomic layer deposition of Mo on itself. The slab was cut from the crystal at rev-vdW-DF2's lattice (a = 3.149 Å), and is 8.2 Å thick, with its lowest 45% of atoms held. It has narrow (110) terraces, between close-packed steps. In rev-vdW-DF2's tests of this slab with Cl, CO and an adatom, a finer k-mesh than the energies' moved an energy of adsorption by up to 0.02 eV (0.9%), a wider cell (where the site was the same) by 0.010 eV (0.5%), and more held layers by 0.007 eV (0.4%), where the percentages are of those energies' mean size.", "method": "Plane-wave PAW DFT in our DFT code. rev-vdW-DF2 made the structures and vibrations, from starts that learned potentials proposed, and r²SCAN+rVV10, optB88-vdW and RPBE are single points on those structures. optB88-vdW is close kin to rev-vdW-DF2, so their agreement shows little. RPBE has no dispersion, so it binds large fragments too weakly, to the slab and to each other. A star marks what is adsorbed. Energies are electronic, with no zero-point energy unless they say so. PET-MAD ran with D3 dispersion. The slab is Mo99, with its lowest 45 atoms held, in a cell of 1.67 nm² by 25 Å, with a dipole correction. Its k-mesh is 2×2 shifted for structures and 2×2 shifted for energies, which are extrapolated from a Gaussian smearing of 0.2 eV. Each energy had a search for lower electronic states. rev-vdW-DF2's also tested for a magnet, and the other methods have spin only where it found one. In a bond or a structure the slab's atoms are marked (s) and the layer's (l), and z is from the slab's highest atom under the layer alone. Atoms count as bonded within 1.22 times the sum of their covalent radii plus 0.1 Å, and hollows of different stacking aren't told apart. Wavenumbers are with the slab held still, so by the reduced mass the stretch of a bond to one of its atoms is too low, by up to about half where that atom is much the lighter. The layer is held still too, so the stretch of a heavy atom's bond to one of its light atoms can be several times too low. The layer's copies are spectators, and whatever the equation names is added to them. Every structure has that same count, which stay whole on the slab but are arranged anew, and its energy is taken against the layer alone, as its own search arranged it, which needn't be the lowest way. What is added can squeeze the spectators into the rest of a small cell, which can cost more than on a wide face at this coverage. Only a metal atom that is added, bare or in a complex, may bond to spectators, and not if one of its ligands is their like. Any other bond to one counts as another species, and so as another step. Whether such a layer would form, or last at a process's temperature, isn't tested here. Each reactant and product is at its lowest found, in a cell of its own with the whole layer. But MoCp(CO)2(NO)* was sought by landing the free molecule, so a lower form may lie behind a barrier. A path may pass through such a form, and the values still count from the given one.", "the_layer_alone_in_rev-vdW-DF2": {"copies_by_their_bonds": {"C to 4 Mo; O to 1 Mo": 5, "C to 3 Mo; O to 2 Mo": 4, "C to 2 Mo; O to 1 Mo": 1, "C to 3 Mo; O to 1 Mo": 1}}, "search": "The learned potential PET-MAD began 18 scans and 40 guesses with the bonds half made, tried tops in 96 further arrangements of the spectators, and refined the lowest. DFT tried 3 of its lowest paths, and a lower one may exist. Moves between sites, of the spectators too, are taken to be faster than the step.", "known_errors": ["Against 15 barriers of small molecules on Ru, Rh, Ir and NiAl, derived from measurements (three are those of functionals that match molecular beams, one of them RPBE), the mean absolute error was 0.41 eV (46% of the mean size) in rev-vdW-DF2, 0.50 (55%) in r²SCAN+rVV10, 0.35 (39%) in optB88-vdW and 0.16 (18%) in RPBE. On average rev-vdW-DF2 put the 7 from the gas 0.56 eV (77%) too low, the 5 splittings on the surface 0.29 eV (31%) too low and the 3 recombinations 0.28 eV (22%) too high. In rev-vdW-DF2, 29 differences between them of over 0.2 eV (0.87 on average) were 58% off, and 86% had the right sign. So rev-vdW-DF2 missed our pass mark (0.2 eV and 25%, with differences under 50% off and 85% right in sign). RPBE met it. Trends between faces are barely tested. No measured case had a halogen, a precursor or a large ligand, or was on Mo or a silicide.", "In all 26 whole reactions that were checked against tabulated enthalpies (of metal halides, carbonyls and RuO₄), all four methods put the way from the gaseous precursor to the film too far uphill, by a mean 1.6 to 1.9 eV a molecule (47% to 57% of the mean size). Their spread doesn't show this error, and how it's shared among the steps is unknown.", "That check is of clean faces. Among spectators only two values were checked, water's binding among O on Ru and CO's barrier to burning among O on Rh (with 0.44 of a layer, against the measured 0.5), and the mean absolute error was 0.18 eV (20% of the mean size) in rev-vdW-DF2, 0.33 (37%) in r²SCAN+rVV10, 0.18 (21%) in optB88-vdW and 0.27 (30%) in RPBE. These are too few for a pass.", "A lower arrangement may exist. A fragment that is no step's reactant has seldom had such a start.", "Of 161 random states and tops on covered faces, a search twice as long from another seed found one lower by over 0.1 eV for 29 (18%), by 1.12 eV at most, and only a higher one for 25. It found one for 1 of the 2 that had none.", "In 14 random cases with no spin in the narrower cells, VASP's r²SCAN+rVV10 gave the saddles' heights over their two ends within 0.008 eV of this program's on average (1.0% of their mean size), and 0.04 eV at worst."], "outcome": "The top is a saddle that was converged on DFT's forces, with a negative curvature along its mode. DFT relaxations from its two sides gave the structures before and after it. Those could stop at 0.05 eV/Å, so either may be a shelf and no true minimum.", "top_above_the_reactants_eV": {"covered": {"rev-vdW-DF2": 0.87, "r²SCAN+rVV10": 0.96, "optB88-vdW": 0.71, "RPBE": 0.58, "range": "0.38 eV, 49% of their mean size (0.25 eV without RPBE)"}}, "top_above_the_free_molecule_eV": {"covered": {"rev-vdW-DF2": -4.13, "r²SCAN+rVV10": -4.55, "optB88-vdW": -4.03, "RPBE": -0.92, "range": "3.63 eV, 107% of their mean size (0.52 eV without RPBE)", "signs": "agree"}}, "entrance": "PET-MAD pressed the molecule through the layer onto the slab and lifted it off in several ways, and DFT relaxed only the highest point of the lowest one or two, with the height of its centre held and springs that keep its bonds from stretching far, which can raise it. A point whose layer then moved by over 0.8 Å is passed over, so the easiest way in may be lower. It lay 3.9 Å from the slab, and at -0.30 eV against the free molecule in rev-vdW-DF2. So no clear barrier over the gas was seen, but the potential may hide one further in. The layer moved by up to 0.3 Å in that relaxation, so a point further in may lie higher.", "rates": {"about": "By transition-state theory, at kT/h over the highest in free energy of the top and the two sides, with no tunnelling, diffusion or count of equivalent paths. Where two fragments meet, a constant is per site, and is to be multiplied by both coverages. The adsorbate's atoms vibrate harmonically on a rigid slab, with imaginary modes and those under 50 cm⁻¹ raised to that, which understates the entropy of what is loosely bound. They leave out the layer's own vibrations and the entropy of its arrangements. The products apart have no energy here, so no rise to them is counted.", "°C": [200, 300, 400], "forward": {"rev-vdW-DF2_zero_point_change_to_the_top_eV": -0.04, "rev-vdW-DF2_prefactor_over_the_top_at_300_°C_per_s": "6.5e+12", "log10_rate_constant_per_s": {"rev-vdW-DF2": [4.0, 5.5, 6.7], "r²SCAN+rVV10": [3.0, 4.7, 6.0], "optB88-vdW": [5.7, 6.9, 7.8], "RPBE": [7.0, 8.0, 8.8], "range": [4.0, 3.3, 2.8], "range_without_RPBE": [2.7, 2.2, 1.8]}}, "from_the_gas": {"about": "Of an ideal gas that is trapped at every collision, and then either leaves or takes this step, on 15 sites a nm². It assumes a free way to where the path begins, which may be a ready hole in the layer, so the real chance may be orders of magnitude lower.", "collisions_per_site_and_s_at_10_Pa": [5100.0, 4700.0, 4300.0], "log10_chance_per_collision_if_the_way_in_is_free": {"rev-vdW-DF2": [0.0, 0.0, 0.0], "r²SCAN+rVV10": [0.0, 0.0, 0.0], "optB88-vdW": [0.0, 0.0, 0.0], "RPBE": [0.0, -0.6, -1.6], "range": [0.0, 0.6, 1.6], "range_without_RPBE": [0.0, 0.0, 0.0]}}}, "in_rev-vdW-DF2": {"apart": {"MoCp(CO)2(NO)*": "Mo to 5 Mo; C to 3 Mo; O to 2 Mo; C to 4 Mo; O to 3 Mo; N to 3 Mo; O to 1 Mo"}, "along_the_path": {"before": {"eV_against_the_top_on_the_structures_mesh": -0.8, "parting_Mo1–N16_Å": 2.07, "bonded": "Mo to 5 Mo; C to 3 Mo; O to 2 Mo (×2); C to 4 Mo; O to 3 Mo; N to 3 Mo"}, "top": {"eV_against_the_top_on_the_structures_mesh": 0.0, "parting_Mo1–N16_Å": 3.19, "bonded": "Mo to 5 Mo; C to 3 Mo; O to 2 Mo (×2); C to 4 Mo; O to 3 Mo; N to 4 Mo"}, "after": {"eV_against_the_top_on_the_structures_mesh": -0.11, "parting_Mo1–N16_Å": 3.33, "bonded": "Mo to 5 Mo; C to 3 Mo; O to 2 Mo (×2); C to 4 Mo; O to 3 Mo; N to 4 Mo"}}, "at_the_top": {"bonds_to_the_slab_Å": {"Mo1–Mo(s)": [2.85, 2.87, 2.9, 2.92, 2.98], "C12–Mo(s)": [2.12, 2.16, 2.2], "O13–Mo(s)": [2.07, 2.22], "C14–Mo(s)": [2.19, 2.24, 2.26, 2.38], "O15–Mo(s)": [2.19, 2.19, 2.39], "N16–Mo(s)": [1.99, 2.03, 2.23, 2.4], "O17–Mo(s)": [2.17, 2.19]}, "own_bonds_Å": {"Mo1–C2": 2.33, "Mo1–C4": 2.34, "C2–C4": 1.43, "Mo1–C6": 2.35, "C4–C6": 1.43, "Mo1–C8": 2.36, "C6–C8": 1.43, "Mo1–C10": 2.35, "C2–C10": 1.43, "C8–C10": 1.42, "Mo1–C12": 2.13, "C12–O13": 1.4, "Mo1–C14": 2.02, "C14–O15": 1.4, "N16–O17": 1.43}, "bader_charge_e": -3.48, "bader_charges_e": {"Mo1": 1.0, "C2": -0.13, "C4": -0.12, "C6": -0.12, "C8": -0.12, "C10": -0.12, "C12": -0.38, "O13": -1.02, "C14": -0.45, "O15": -1.05, "N16": -0.78, "O17": -0.64}, "work_function_eV": {"the_layer_alone": 5.54, "with_it": 5.29}, "wavenumbers_cm-1": "58 73 87 127 141 154 163 214 253 254 312 321 326 338 342 347 358 397 430 461 528 572 588 591 605 606 807 816 819 823 832 838 882 897 904 914 994 1001 1046 1051 1109 1242 1347 1351 1408 1414 3138 3145 3153 3159 3165", "to_the_nearest_spectators_Å": ["H11–O(l) 2.58", "H3–O(l) 2.61", "C12–C(l) 2.95"]}}, "notes": ["The clean face's top is no saddle."], "doubts": ["Some of these results are doubtful; see the notes after them."], "notes_on_the_results": {"doubts": ["On PET-MAD 11 of 64 starts of MoCp(CO)2(NO)* on the clean face broke up, so it may split as it lands. Its state is only the lowest that stayed whole.", "On a rigid slab the saddle has no imaginary mode, so its lowest one is left out of the rates."]}, "run_times": ["a search for a fragment's layers with the learned potential PET-MAD (161 atoms): 7,889 s on 16 vCPUs (Intel Xeon).", "anneals by molecular dynamics, and relaxations with a learned potential, and not DFT (121 atoms): 131 s on one shared H100.", "relaxations with a learned potential, and not DFT (121 atoms): 2 s on one shared H100.", "rev-vdW-DF2 relaxation of a slab in our DFT code, 5 runs (121 atoms): 196 to 628 s each on 16 vCPUs (AMD EPYC, Intel Xeon).", "rev-vdW-DF2 single point on a slab in our DFT code, with a search for lower electronic states, 3 runs (121 to 138 atoms): 66 to 837 s each on 16 vCPUs (AMD EPYC, Intel Xeon).", "a search for a fragment's poses with the learned potential PET-MAD (116 atoms): 891 s on 16 vCPUs (AMD EPYC).", "a search for a step's saddles with the learned potential PET-MAD, 2 runs (116 to 138 atoms): 1,552 to 3,632 s each on 16 vCPUs (AMD EPYC).", "a search for a fragment's poses among spectators with the learned potential PET-MAD (138 atoms): 1,408 s on 16 vCPUs (Intel Xeon).", "rev-vdW-DF2 search for a saddle and its ends in our DFT code, with the learned potential PET-MAD choosing the steps (138 atoms): 6,019 s on 16 vCPUs (AMD EPYC).", "r²SCAN+rVV10 single point on a slab in our DFT code, with a search for lower electronic states, 2 runs (121 to 138 atoms): 270 to 439 s each on 16 vCPUs (AMD EPYC, Intel Xeon).", "optB88-vdW single point on a slab in our DFT code, with a search for lower electronic states, 2 runs (121 to 138 atoms): 76 to 94 s each on 16 vCPUs (AMD EPYC, Intel Xeon).", "RPBE single point on a slab in our DFT code, with a search for lower electronic states, 2 runs (121 to 138 atoms): 57 to 78 s each on 16 vCPUs (AMD EPYC, Intel Xeon).", "rev-vdW-DF2 force constants of an adsorbate by finite differences in our DFT code, 3 runs (138 atoms): 1,094 to 4,129 s each on 16 vCPUs (AMD EPYC, Intel Xeon)."]}